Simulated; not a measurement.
{"formula": "HgCdRe2O8", "space_group": "C2/m", "property": "relaxed structure and formation energy", "method": {"name": "r²SCAN+rVV10", "program": "our DFT code", "known_error": "On layered crystals in our tests, it missed measured formation enthalpies by 0.08 eV per atom and volumes by 1.9% on average. Its competing phases and elements may have used any of our builds. Put on one zero, their energies agreed within 0.13 meV per atom in nine of ten, but about one magnetic run in fifty ended in another state."}, "notes": ["The values with spin–orbit coupling rest on a further run, with no atom moved. All the others leave it out. In our tests on six compounds, our DFT code and VASP differed by 0.01 eV per atom on average in the coupling's effect on the formation energy.", "The hull is built from a list of measured and predicted phases of these elements, in the same method. Most of those were relaxed by a learned potential and then loosely by DFT, which in a few left the potential's cell as it was.", "In our tests the cohesive energies of 22 transition metals missed by 0.4 eV per atom on average, and a compound carries its elements' errors in proportion.", "A label such as O1 counts that element's sites, in the structure's order.", "Our list of phases has no other structure of this formula, so none was compared.", "The gap in r²SCAN+rVV10 is typically 20 to 30% too narrow, by our tests."], "caution": "Some of these results are doubtful; see the notes after them.", "values": {"formation_energy_eV_per_atom": -1.516, "energy_above_hull_meV_per_atom": 47, "cohesive_energy_eV_per_atom": 4.92, "band_gap_eV": 3.08, "gap_is_direct": false, "least_direct_gap_eV": 3.16, "density_g_per_cm3": 6.17, "volume_Å3_per_atom": 18.23, "magnetic_order": "none", "formation_energy_with_spin_orbit_eV_per_atom": -1.496, "band_gap_with_spin_orbit_eV": 3.01, "least_direct_gap_with_spin_orbit_eV": 3.11, "dimensions_of_bonding": 2, "is_polar": false, "nearest_neighbours_Å": {"Re–O": 1.7, "Cd–O": 2.25, "Hg–O": 3.44}, "neighbours": {"Hg": "18 O at 3.44 to 4.02 Å and 6 Re (2 at 3.90 and 4 at 3.94 Å) [2 more O at 4.30 Å]", "Cd": "6 O (4 at 2.25 and 2 at 2.27 Å) [CdO₆ octahedron, angles 82 to 98°]", "Re": "4 O (1 at 1.70 and 3 at 1.73 Å) [ReO₄ tetrahedron]", "O1": "1 Re at 1.70 Å and 3 Hg (2 at 3.44 and 1 at 3.85 Å)", "O2": "1 Re at 1.73 Å, 1 Cd at 2.27 Å (Re–O–Cd 170°) and 2 Hg at 4.02 Å", "O3": "1 Re at 1.73 Å, 1 Cd at 2.25 Å (Re–O–Cd 158°) and 2 Hg at 3.62 and 3.76 Å"}, "shortest_distances_of_other_pairs_Å": {"Cd–Re": 3.91}, "lowest_mixture_of_other_formulas": [{"formula": "CdRe2O8", "space_group": "P-3m1", "share_of_atoms": 0.917, "formation_energy_eV_per_atom": -1.705, "structure_is_by_analogy": true}, {"formula": "Hg", "share_of_atoms": 0.083}], "energy_above_that_mixture_meV_per_atom": 47}, "structure": {"cell": {"a": 10.558, "b": 6.247, "c": 7.625, "beta": 119.53}, "sites": [["Hg", "2a", 0, 0, 0], ["Cd", "2d", 0, 0.5, 0.5], ["Re", "4i", 0.2467, 0, 0.7518], ["O", "4i", 0.3657, 0, 1.0041], ["O", "4i", 0.3413, 0, 0.6196], ["O", "8j", 0.1387, 0.227, 0.691]], "relaxed_in": "r²SCAN+rVV10", "before_relaxation": {"source": "a calculated one from the Alexandria database", "space_group": "C2/m", "cell": {"a": 10.742, "b": 6.23, "c": 8.59, "beta": 114.67}, "sites": [["Hg", "2a", 0, 0, 0], ["Cd", "2d", 0, 0.5, 0.5], ["Re", "4i", 0.241, 0, 0.7335], ["O", "4i", 0.3237, 0, 0.9545], ["O", "4i", 0.3638, 0, 0.6475], ["O", "8j", 0.1381, 0.2313, 0.6658]]}}, "notes_on_the_results": {"notes": ["DFT reaches this structure both by itself and after a learned potential has taken the relaxation's first steps. No distortion of lower symmetry was looked for, except any that an order of spins or orbitals brings, so the crystal may be unstable against one.", "The crystal's relaxation moved far from the starting structure.", "Through its 18 O, Hg shares faces with 6 Hg and 6 Re, and edges with 6 Cd. Through its 6 O, Cd shares edges with 6 Hg, and corners with 6 Re. Through its 4 O, Re shares faces with 3 Hg, and corners with 3 Cd.", "The strongest bonds, judged by their lengths, form layers and single Hg atoms, and the shortest contact between those is O–O at 2.87 Å. That joins two of one kind of part, and not parts of different kinds.", "The formation energy is relative to solid Hg, hcp Cd, hcp Re and O₂ molecules.", "No moments survive from a start with parallel spins.", "The band gap is indirect, from a point near k = (0.06, 0.62, −0.06) to the zone-boundary point k = (1, 0, 0). The least direct gap lies at a point near k = (0, 0.67, 0). Here k is in the reciprocal axes of the conventional cell."]}, "run_times": {"relaxation_and_ground_state": ["The learned potential PET-MAD, first guess at the structure, which DFT may not use (12 atoms): 14 s on 4 vCPUs (AMD EPYC).", "Our DFT code, r²SCAN+rVV10 single point, 3 runs (12 atoms): from 12 s (30 k-points) to 24 s (45 k-points, spin-polarised) on 4 vCPUs (Intel Xeon), summing to 59 s.", "Our DFT code, r²SCAN+rVV10 relaxation, 3 runs (12 atoms): from 5 s (45 k-points, 2 steps) to 16 s (45 k-points, 10 steps) on 16 vCPUs, summing to 26 s.", "Our DFT code, r²SCAN+rVV10 relaxation, 2 runs (12 atoms): 22 s (30 k-points, 3 steps) and 38 s (24 k-points, 9 steps) on 4 vCPUs (Intel Xeon).", "Our DFT code, r²SCAN+rVV10 single point with band energies, 2 runs (12 atoms, 45 k-points): 4 s (bands at 45 k-points) and 9 s (bands at 99 k-points) on 16 vCPUs.", "Our DFT code, r²SCAN+rVV10 single point with band energies (12 atoms, 45 k-points, bands at 15 k-points): 15 s on 4 vCPUs (Intel Xeon).", "Our DFT code, r²SCAN+rVV10+SOC single point with band energies (12 atoms, 30 k-points, bands at 14 k-points): 12 s on 16 vCPUs (Intel Xeon).", "Together these used 23 vCPU-minutes."]}}